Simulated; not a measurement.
{"formula": "InO(OH)", "space_group": "P2_13", "property": "band gap under pressure", "method": {"name": "r²SCAN, from cells of slightly less and more volume with the shape and atoms relaxed, at 0 K", "program": "dft", "known_error": "In our tests of r²SCAN on nine mostly stiff crystals without moments, the gap's dE/d ln V was on average 1.0 eV from the measured one and its dE/dP 7 meV per GPa, though a soft crystal's error per GPa can be many times that."}, "notes": ["The remaining notes are on the crystal's structure and ground state.", "The gap of an oxide of Zn, Cd, In or tetravalent Sn in r²SCAN is often half the real one."], "structure": {"cell": {"a": 5.343}, "sites": [["In", "4a", 0.011, 0.011, 0.011], ["O", "4a", 0.3628, 0.3628, 0.3628], ["O", "4a", 0.6355, 0.6355, 0.6355], ["H", "4a", 0.4742, 0.4742, 0.4742]], "relaxed_in": "r²SCAN", "starting_structure": "a calculated one from the Open Quantum Materials Database"}, "values": {"gap_slope_with_pressure_meV_per_GPa": 46.6, "gap_slope_with_log_volume_eV": -7.24, "least_direct_gap_slope_with_log_volume_eV": -6.49, "hydrostatic_bulk_modulus_GPa": 155}, "ground_state": {"method": "r²SCAN", "program": "dft", "energy_above_hull_meV_per_atom": 35, "band_gap_eV": 2.37, "magnetic_order": "none"}, "notes_on_the_results": {"notes": ["With 2% less and more volume (steps of 0.02 in ln V), and the shape and atoms relaxed, the pressure changes by +3.26 and −2.96 GPa, which is a bulk modulus of 155 GPa.", "The r²SCAN gap changes by +146 meV when squeezed and by −143 meV when stretched, so dE/d ln V is −7.24 eV and dE/dP is 46.6 meV per GPa.", "The least direct gap changes by +131 meV when squeezed and by −128 meV when stretched, so its dE/d ln V is −6.49 eV and its dE/dP is 41.8 meV per GPa.", "The remaining notes are on the crystal's structure and ground state.", "The crystal lies 35 meV per atom above another structure of this formula, a measured one (COD 1527723) in space group Pmn2_1."]}, "run_times": {"this_property": ["r²SCAN relaxation in a fixed cell, 3 runs (16 atoms, 250 k-points): from 8 s (4 steps) to 11 s (5 steps) on 16 vCPUs (AMD EPYC), summing to 28 s.", "r²SCAN single point with band energies, 3 runs (16 atoms, 54 k-points, bands at 17 k-points): 6 s each on 4 vCPUs (AMD EPYC), summing to 18 s.", "Together these used 8.7 vCPU-minutes."]}}